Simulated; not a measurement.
{"formula": "CuIn0.25B0.75Se2", "space_group": "I-42d", "property": "random alloy", "of": {"alloy": "CuIn1-xBxSe2", "x": 0.75}, "method": {"name": "r²SCAN on a special quasirandom cell of 96 atoms, at 0 K and without the entropy of mixing; the gap is HSE06's without spin–orbit coupling, self-consistent on one k-point, plus what a dense mesh adds in the end members, and with degenerate band edges averaged", "program": "The DFT code, and icet 4.0 for the arrangement", "known_error": "In our tests on 14 alloys of tetrahedral semiconductors, the gap (with spin–orbit coupling, where that was calculated) was on average 0.2 eV narrower than the measured one (mostly at low temperature); and outside the nitrides the bowing was on average 0.1 eV off, and usually too small."}, "notes": ["The gap with spin–orbit coupling is HSE06's, less the 0.03 eV that the coupling takes from the end members' gaps in r²SCAN, in proportion.", "The distances are means over each shared site's 4 nearest atoms."], "values": {"band_gap_eV": 2.11, "band_gap_with_spin_orbit_eV": 2.08, "gap_type": "direct", "valence_top_at": "Γ", "conduction_bottom_at": "Γ", "bowing_at_this_x_eV": 2.4, "end_members_gaps_in_this_structure_eV": {"CuInSe2": 0.76, "CuBSe2": 2.39}, "mixing_energy_meV_per_atom": 48.3, "interaction_parameter_eV_per_shared_site": 1.031, "formation_energy_eV_per_atom": -0.231, "density_g_per_cm3": 5.74, "volume_Å3_per_atom": 18.68, "volume_above_vegards_law_percent": 0.2, "mean_nearest_neighbour_distances_Å": {"In–Se": 2.55, "B–Se": 2.11}}, "structure": {"cell": {"a": 5.409, "c": 10.215}, "sites": [["Cu", "4a", 0, 0, 0], [{"In": 0.25, "B": 0.75}, "4b", 0, 0, 0.5], ["Se", "8d", 0.2767, 0.25, 0.125]], "relaxed_in": "r²SCAN", "starting_structure": "one between the relaxed CuInSe2 and CuBSe2, both begun in the structure of CuInSe2, which is a measured one from the Crystallography Open Database"}, "ground_state": {"method": "r²SCAN", "program": "dft", "energy_above_hull_meV_per_atom": 81}, "notes_on_the_results": {"notes": ["Two conduction states at Γ cross in this series. One is zinc blende's s-like state, which is the lower of the two in CuInSe2. The cations' order folds the other to Γ from zinc blende's zone boundary, and it's the lower in CuBSe2, whose least gap needn't be at Γ. This cell's edge is the s-like one, by an unfolding of its semilocal levels onto zinc blende, with the shift that HSE06 gives them in the end members. The bowing is taken between the end members' HSE06 gaps to that same state, which are 0.76 eV in CuInSe2 and 3.17 in CuBSe2.", "Among measured and predicted phases the hull is of Cu2InSe3 (Cc), Cu3BSe4 (I-42m) and BSe (C2/m), and lies 33 meV per atom below the end members in this structure, from which the mixing energy is taken.", "The structure is the supercell's average, in CuInSe2's symmetry, and the atoms lie up to 0.54 Å from its sites. A learned potential took the relaxation's first steps, and DFT finished it.", "The formation energy is relative to fcc Cu, α-rhombohedral B, tetragonal In and trigonal Se."]}, "run_times": {"this_property": ["r²SCAN single point, 3 runs (8 atoms): from 9 s (200 k-points, light settings) to 31 s (75 k-points, spin-polarised) on 4 vCPUs, summing to 60 s.", "r²SCAN single point (8 atoms, 200 k-points, spin-polarised, light settings): 14 s on 16 vCPUs (Intel Xeon).", "r²SCAN single point (8 atoms, 432 k-points): 3 s on one H100 GPU.", "r²SCAN relaxation (8 atoms, 200 k-points, 4 steps): 15 s on 16 vCPUs (Intel Xeon).", "r²SCAN single point with band energies, 2 runs (8 atoms, 245 k-points): 20 s (bands at 105 k-points) and 96 s (bands at 336 k-points) on 16 vCPUs (Intel Xeon).", "r²SCAN single point with band energies (8 atoms, 245 k-points, bands at 3 k-points): 26 s on 4 vCPUs (AMD EPYC 7R43).", "The learned potential PET-MAD, first guess at the structure, which DFT may not use (8 atoms): 18 s on 4 vCPUs (AMD EPYC).", "r²SCAN single point, 5 runs (8 atoms): from 9 s (75 k-points, spin-polarised) to 14 s (96 k-points) on 4 vCPUs (AMD EPYC), summing to 56 s.", "r²SCAN relaxation, 3 runs (8 atoms, 75 k-points): from 6 s (2 steps) to 11 s (6 steps) on 4 vCPUs (AMD EPYC), summing to 27 s.", "r²SCAN relaxation (96 atoms, 2×2×2 k-mesh, 5 steps): 87 s on 16 vCPUs (AMD EPYC).", "r²SCAN single point with band energies, 4 runs (8 atoms): from 6 s (12 k-points, bands at 3 k-points) to 12 s (75 k-points, bands at 61 k-points) on 4 vCPUs (AMD EPYC), summing to 33 s.", "r²SCAN single point with band energies (96 atoms, 1 k-point, bands at 1 k-point): 24 s on 16 vCPUs (AMD EPYC).", "The learned potential PET-MAD, relaxations of the shaken end members, with the choice of their supercell (96 atoms): 34 s on 4 vCPUs (AMD EPYC).", "HSE06 single point with band energies, 4 runs (8 atoms, bands at 3 k-points): from 13 s (12 k-points) to 23 s (75 k-points) on 16 vCPUs, summing to 77 s.", "icet and the learned potential PET-MAD, search for a special quasirandom structure, and its relaxation to start DFT from (96 atoms): 3.3 min on 4 vCPUs (AMD EPYC).", "r²SCAN+SOC single point with band energies, 2 runs (8 atoms, 12 k-points, bands at 3 k-points): 16 to 22 s each on 4 vCPUs (AMD EPYC).", "HSE06 single point with unfolded bands (96 atoms, 1 k-point, bands at 1 k-point): 18 min on 32 vCPUs (AMD EPYC).", "HSE06 single point with unfolded bands, 2 runs (8 atoms, 12 k-points, bands at 2 k-points): 54 s to 1.8 min each on 16 vCPUs (Intel Xeon).", "r²SCAN single point with unfolded bands, 3 runs (bands at 2 k-points): from 6 s (8 atoms, 12 k-points) to 4.4 min (96 atoms, 1 k-point) on 16 vCPUs (Intel Xeon), summing to 4.9 min.", "Together these used 14 vCPU-hours and 3 s of an H100.", "Its runs, timed or not, include those on its pure end members."]}}